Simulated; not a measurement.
{"formula": "K3Cu2Cl6", "space_group": "Immm", "property": "magnetic ground state among collinear orders", "method": {"name": "r²SCAN+U+rVV10 (U = 3 eV on Cu)", "program": "dft", "known_error": "It can choose the wrong order, or give one to a crystal that really has none, and on three antiferromagnets of divalent Cu in our tests, r²SCAN with a U made the strongest coupling 1.3 to 1.9 times the measured one. Its competing phases and elements may have used any of our builds. Put on one zero, their energies agreed within 0.13 meV per atom in nine of ten, but about one magnetic run in fifty ended in another state."}, "notes": ["The moments are spins alone, and a site's is that within a sphere whose radius is about 0.4 of its atom's shortest bond.", "A label such as Cl2 counts that element's sites, in the structure's order."], "caution": "Some of these results are doubtful; see the notes after them.", "structure": {"cell": {"a": 4.623, "b": 4.705, "c": 24.986}, "sites": [["K", "2a", 0, 0, 0], ["K", "4i", 0, 0, 0.1794], ["Cu", "4i", 0, 0, 0.3982], ["Cl", "4i", 0, 0, 0.3029], ["Cl", "4j", 0.5, 0, 0.0853], ["Cl", "4j", 0.5, 0, 0.4189]], "relaxed_in": "r²SCAN+U+rVV10 (U = 3 eV on Cu)", "starting_structure": "a calculated one from the Alexandria database"}, "values": {"magnetic_order": "antiferromagnetic", "kind_of_order_is_decided_in_this_method": true, "net_moment_μB_per_formula_unit": 0.0, "site_moments_μB": {"Cu": [0.24, -0.24], "Cl2": [0.05, -0.05]}, "list_of_orders": [{"order": "the ground state's order (spins opposed in half of the Cu–Cu pairs at 4.66 Å, all at 5.08 Å and half at 8.12 Å)", "energy_meV_per_magnetic_atom": -26}, {"order": "spins opposed in half of the Cu–Cu pairs at 4.66 Å, none at 5.08 Å and half at 8.12 Å", "energy_meV_per_magnetic_atom": -26}, {"order": "no moments", "energy_meV_per_magnetic_atom": -2.8}, {"order": "spins opposed in none of the Cu–Cu pairs at 4.66 Å, none at 5.08 Å and all at 8.12 Å", "energy_meV_per_magnetic_atom": 0.0}, {"order": "parallel spins (0.1 μB on Cu)", "energy_meV_per_magnetic_atom": 0}]}, "ground_state": {"method": "r²SCAN+U+rVV10", "program": "dft", "energy_above_hull_meV_per_atom": 17}, "notes_on_the_results": {"notes": ["By their coarse meshes of k-points, the list's energies can be several meV off.", "The crystal's relaxation began in space group C2/m with 11 atoms in the primitive cell, and ended within 0.03 Å of the higher symmetry of space group Immm.", "Spins are opposed in all of the Cu–Cu pairs at 4.62 Å and in none at 4.71 Å. The spins form (1 0 −1) layers 0.9 to 3.6 Å apart, two up and two down. The pairs that Cl bridges at over 140° are Cu–Cl–Cu at 4.62 Å (155°), all opposed; and Cu–Cl–Cu at 4.71 Å (160°), all parallel.", "This is the lowest state found from 14 collinear starts. The list's distances and energies, per Cu, are from rougher runs with fewer k-points, on the structure relaxed from parallel spins. With the two compared states relaxed and with the full k-points, this state lies 19.1 meV per Cu below the state without moments. The list leaves out further states, from +0.1 up.", "The electrons with a U may settle in several states, and this is the lowest that a search found in this cell.", "The crystal comes out as a metal with its U, which suits insulators: a U favours moments, and an order of charges or orbitals that would open a gap can be missed."]}}